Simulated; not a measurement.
{"formula": "MgPd2Pt", "space_group": "P4/mmm", "property": "relaxed structure and formation energy", "method": {"name": "r²SCAN", "program": "our DFT code", "known_error": "On alloys and other crystals with few anions or none in our tests, it missed measured formation enthalpies by 0.05 eV per atom and volumes by 1.5% on average. Its competing phases and elements may have used any of our builds. Put on one zero, their energies agreed within 0.13 meV per atom in nine of ten, but about one magnetic run in fifty ended in another state."}, "notes": ["A learned potential took the relaxation's first steps, and DFT finished it. No distortion of lower symmetry was looked for, except any that an order of spins or orbitals brings, so the crystal may be unstable against one.", "The values with spin–orbit coupling rest on a further run, with no atom moved. All the others leave it out. In our tests on six compounds, our DFT code and VASP differed by 0.01 eV per atom on average in the coupling's effect on the formation energy.", "The hull is built from a list of measured and predicted phases of these elements, in the same method. Most of those were relaxed by a learned potential and then loosely by DFT, which in a few left the potential's cell as it was.", "In our tests the cohesive energies of 22 transition metals missed by 0.4 eV per atom on average, and a compound carries its elements' errors in proportion.", "The states at the Fermi level are averaged over about 0.1 eV.", "The formation energy is relative to hcp Mg, fcc Pd (ferromagnetic in r²SCAN, unlike the real metal; the moments lower that metal by about 10 meV per Pd atom) and fcc Pt.", "Our list of phases has no other structure of this formula, so none was compared."], "structure": {"cell": {"a": 3.954, "c": 3.884}, "sites": [["Mg", "1a", 0, 0, 0], ["Pd", "2e", 0, 0.5, 0.5], ["Pt", "1c", 0.5, 0.5, 0]], "relaxed_in": "r²SCAN", "before_relaxation": {"source": "a calculated one from the Open Quantum Materials Database", "space_group": "P4/mmm", "cell": {"a": 4.022, "c": 3.855}, "sites": [["Mg", "1a", 0, 0, 0], ["Pd", "2e", 0, 0.5, 0.5], ["Pt", "1c", 0.5, 0.5, 0]]}}, "values": {"formation_energy_eV_per_atom": -0.519, "energy_above_hull_meV_per_atom": 4, "cohesive_energy_eV_per_atom": 4.42, "band_gap_eV": 0.0, "states_at_fermi_level_per_eV_per_atom": 1.0, "unenhanced_sommerfeld_coefficient_mJ_per_K2_per_mol_of_atoms": 2.37, "density_g_per_cm3": 11.82, "volume_Å3_per_atom": 15.18, "magnetic_order": "none", "formation_energy_with_spin_orbit_eV_per_atom": -0.508, "band_gap_with_spin_orbit_eV": 0.0, "states_at_fermi_level_with_spin_orbit_per_eV_per_atom": 0.97, "dimensions_of_bonding": 3, "is_polar": false, "nearest_neighbours_Å": {"Mg–Pd": 2.77, "Pd–Pt": 2.77}, "neighbours": {"Mg": "8 Pd at 2.77 Å and 4 Pt at 2.80 Å [cuboctahedron]", "Pd": "4 Mg at 2.77 Å, 4 Pt at 2.77 Å and 4 Pd at 2.80 Å [cuboctahedron]", "Pt": "8 Pd at 2.77 Å and 4 Mg at 2.80 Å [cuboctahedron]"}, "shortest_distances_of_other_pairs_Å": {"Mg–Mg": 3.88, "Pt–Pt": 3.88}, "lowest_mixture_of_other_formulas": [{"formula": "MgPd3", "space_group": "I4/mmm", "share_of_atoms": 0.667, "formation_energy_eV_per_atom": -0.471, "structure_is_from": "the Materials Project"}, {"formula": "MgPt3", "space_group": "Pm-3m", "share_of_atoms": 0.333, "formation_energy_eV_per_atom": -0.625, "structure_is_from": "the Materials Project"}], "energy_above_that_mixture_meV_per_atom": 4}, "notes_on_the_results": {"notes": ["The relaxed crystal is itself among the listed phases, one from OQMD.", "No lower state came from starting with parallel or opposed spins."]}, "run_times": {"relaxation_and_ground_state": ["The learned potential PET-MAD, first guess at the structure, which DFT may not use (4 atoms): 17 s on 4 vCPUs (AMD EPYC).", "Our DFT code, r²SCAN single point, 17 runs: from 5 s (4 atoms, 128 k-points, spin-polarised) to 18 s (8 atoms, 320 k-points, spin-polarised, light settings) on 4 vCPUs (AMD EPYC), summing to 2.7 min.", "Our DFT code, r²SCAN relaxation (4 atoms, 588 k-points, 6 steps): 9 s on 4 vCPUs (AMD EPYC).", "Our DFT code, r²SCAN relaxation (4 atoms, 3,528 k-points, 7 steps): 13 s on 16 vCPUs (AMD EPYC).", "Our DFT code, r²SCAN single point with band energies (4 atoms, 686 k-points, bands at 326 k-points): 10 s on 4 vCPUs (AMD EPYC).", "Our DFT code, r²SCAN single point with density of states (4 atoms, 2,304 k-points): 16 s on 4 vCPUs (AMD EPYC).", "Our DFT code, r²SCAN+SOC single point with density of states (4 atoms, 2,304 k-points): 14 s on 16 vCPUs (AMD EPYC).", "Together these used 21 vCPU-minutes."]}}